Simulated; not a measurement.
{"formula": "NiPdPtCu", "space_group": "P4mm", "property": "relaxed structure and formation energy", "method": {"name": "r²SCAN", "program": "dft", "known_error": "On magnetic metals in our tests, it missed measured formation enthalpies by 0.08 eV per atom and volumes by 2% on average. Its competing phases and elements may have used any of our builds. Put on one zero, their energies agreed within 0.13 meV per atom in nine of ten, but about one magnetic run in fifty ended in another state."}, "notes": ["A learned potential took the relaxation's first steps, and DFT finished it. No distortion of lower symmetry was looked for, except any that an order of spins or orbitals brings, so the crystal may be unstable against one.", "The values with spin–orbit coupling rest on a further run, with no atom moved and the spins started along c. All the others leave it out.", "The hull is built from a list of measured and predicted phases of these elements, in the same method. Most of those were relaxed by a learned potential and then loosely by DFT, which in a few left the potential's cell as it was.", "In our tests the cohesive energies of 22 transition metals missed by 0.4 eV per atom on average, and a compound carries its elements' errors in proportion.", "The states at the Fermi level are averaged over about 0.1 eV.", "Our list of phases has no other structure of this formula, so none was compared.", "r²SCAN can give a metal moments that are too large, or that the real one lacks, and can choose the wrong order."], "values": {"formation_energy_eV_per_atom": -0.098, "energy_above_hull_meV_per_atom": 30, "cohesive_energy_eV_per_atom": 4.68, "band_gap_eV": 0.0, "states_at_fermi_level_per_eV_per_atom": 0.76, "unenhanced_sommerfeld_coefficient_mJ_per_K2_per_mol_of_atoms": 1.78, "density_g_per_cm3": 13.32, "volume_Å3_per_atom": 13.21, "magnetic_order": "ferromagnetic", "kind_of_order_is_decided_in_this_method": true, "net_moment_μB_per_formula_unit": 1.54, "formation_energy_with_spin_orbit_eV_per_atom": -0.092, "band_gap_with_spin_orbit_eV": 0.0, "states_at_fermi_level_with_spin_orbit_per_eV_per_atom": 0.77, "dimensions_of_bonding": 3, "is_polar": true, "nearest_neighbours_Å": {"Ni–Pt": 2.59, "Ni–Pd": 2.6, "Pd–Cu": 2.63}, "neighbours": {"Ni": "4 Pt at 2.59 Å, 4 Pd at 2.60 Å and 4 Ni at 2.75 Å [cuboctahedron]", "Pd": "4 Ni at 2.60 Å, 4 Cu at 2.63 Å and 4 Pd at 2.75 Å [cuboctahedron]", "Pt": "4 Ni at 2.59 Å, 4 Cu at 2.64 Å and 4 Pt at 2.75 Å [cuboctahedron]", "Cu": "4 Pd at 2.63 Å, 4 Pt at 2.64 Å and 4 Cu at 2.75 Å [cuboctahedron]"}, "shortest_distances_of_other_pairs_Å": {"Pd–Pt": 3.43, "Ni–Cu": 3.5}, "lowest_mixture_of_other_formulas": [{"formula": "PdCu", "space_group": "Pm-3m", "share_of_atoms": 0.5, "formation_energy_eV_per_atom": -0.124, "structure_is_from": "the Materials Project"}, {"formula": "NiPt", "space_group": "P4/mmm", "share_of_atoms": 0.5, "formation_energy_eV_per_atom": -0.132, "structure_is_from": "the Materials Project"}], "energy_above_that_mixture_meV_per_atom": 30}, "structure": {"cell": {"a": 2.746, "c": 7.009}, "sites": [["Ni", "1a", 0, 0, 0], ["Pd", "1b", 0.5, 0.5, 0.2461], ["Pt", "1b", 0.5, 0.5, 0.756], ["Cu", "1a", 0, 0, 0.5001]], "relaxed_in": "r²SCAN", "before_relaxation": {"source": "a calculated one from the Alexandria database", "space_group": "P4mm", "cell": {"a": 2.742, "c": 7.246}, "sites": [["Ni", "1a", 0, 0, 0], ["Pd", "1b", 0.5, 0.5, 0.2462], ["Pt", "1b", 0.5, 0.5, 0.7563], ["Cu", "1a", 0, 0, 0.5005]]}}, "notes_on_the_results": {"notes": ["The formation energy is relative to ferromagnetic fcc Ni, fcc Pd (ferromagnetic in r²SCAN, unlike the real metal; the moments lower that metal by about 10 meV per Pd atom), fcc Pt and fcc Cu."]}, "run_times": {"relaxation_and_ground_state": ["The learned potential PET-OMat, first guess at the structure, which DFT may not use (4 atoms): 9 s on 4 vCPUs (AMD EPYC).", "r²SCAN single point, 13 runs: from 7 s (4 atoms, 588 k-points, light settings) to 26 s (8 atoms, 400 k-points, spin-polarised, light settings) on 4 vCPUs (AMD EPYC), summing to 3.3 min.", "r²SCAN single point, 4 runs (spin-polarised): from 20 s (8 atoms, 1,944 k-points) to 36 s (16 atoms, 256 k-points, light settings) on 16 vCPUs (AMD EPYC), summing to 1.9 min.", "r²SCAN relaxation (4 atoms, 726 k-points, spin-polarised, 6 steps): 27 s on 4 vCPUs (AMD EPYC).", "r²SCAN relaxation (4 atoms, 3,888 k-points, spin-polarised, 6 steps): 33 s on 16 vCPUs (AMD EPYC).", "r²SCAN single point with band energies (4 atoms, 3,888 k-points, bands at 355 k-points, spin-polarised): 16 s on 16 vCPUs (AMD EPYC).", "r²SCAN single point with density of states (4 atoms, 3,200 k-points, spin-polarised): 22 s on 16 vCPUs (AMD EPYC).", "r²SCAN+SOC single point with density of states (4 atoms, 3,200 k-points): 43 s on 16 vCPUs (AMD EPYC).", "Together these used 76 vCPU-minutes."]}}